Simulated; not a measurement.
{"formula": "CsTl2U3S8", "space_group": "Cm", "property": "effective masses", "method": {"name": "r²SCAN+rVV10 without spin–orbit coupling or phonons, as the bare bands' conductivity masses, averaged over each edge's carriers at 300 K", "program": "The DFT code and BoltzTraP2 26.3.1", "known_error": "We have no test on magnets or on bands as narrow as its holes', whose masses depend strongly on the functional, and whose real carriers often hop as small polarons."}, "notes": ["A carrier's mass is the harmonic mean over directions.", "The distance to the next band is the least at one k-point, among the states within 0.1 eV of the edge.", "A density-of-states mass is that of one band with both spins which would hold as many carriers.", "The moments are held in their order, which a real crystal may have lost at 300 K. Another order, even of nearly the same energy, can halve or double a heavy mass.", "Values are capped at 50 mₑ. A heavier mass is only rough, and the interpolation's noise can make it far too light.", "In reality an actinide's 5f bands are much changed by spin–orbit coupling and by correlation, which are left out, so the figures for any edge that is made of them are only a rough guide.", "Coordinates of k are in the reciprocal axes of the conventional cell.", "The remaining notes are on the crystal's structure and ground state.", "A partly filled 5f shell has several states in r²SCAN, and a calculation can end in one that is up to 0.1 eV per atom above the lowest, with another gap and another ranking of the magnetic orders. An order of the 5f electrons can distort a crystal far more here than it really does: in our tests it strained a cubic one by 3.5%.", "The ground state's moments on uranium are the spins alone, without the orbital moments that spin–orbit coupling brings. The real moments on uranium, and their order, may be quite different, or they may vanish.", "r²SCAN puts the filled 5f levels of uranium too high and the empty ones too low, so the real gap may be much wider than r²SCAN's.", "The ground state's two gaps alone don't show whether spin–orbit coupling has inverted the bands.", "With spin–orbit coupling a gap in r²SCAN+rVV10 is usually too narrow, unless the bands are inverted, so it needn't be nearer the real one than the gap without.", "r²SCAN+rVV10 can choose the wrong magnetic order, or give one to a crystal that really has none."], "caution": "Some of these results are doubtful; see the notes after them.", "structure": {"cell": {"a": 13.795, "b": 8.178, "c": 10.2, "beta": 128.36}, "sites": [["Cs", "2a", 0, 0, 0], ["Tl", "2a", 0.2897, 0, 0.9618], ["Tl", "2a", 0.6254, 0, 0.1741], ["U", "2a", 0.2829, 0, 0.545], ["U", "4b", 0.0283, 0.2519, 0.5341], ["S", "2a", 0.0225, 0, 0.6937], ["S", "2a", 0.0337, 0, 0.3606], ["S", "2a", 0.5287, 0, 0.7177], ["S", "2a", 0.5378, 0, 0.3761], ["S", "4b", 0.2749, 0.2236, 0.7237], ["S", "4b", 0.2829, 0.22, 0.3557]], "relaxed_in": "r²SCAN+rVV10", "starting_structure": "a calculated one from the Alexandria database"}, "values": {"electron_mass_mₑ": 2.6, "electron_masses_by_direction_mₑ": {"along a": 1.1, "along b": 4.0, "normal to the ab plane": "over 50"}, "electron_density_of_states_mass_mₑ": 5.1, "effective_density_of_conduction_states_at_300_K_per_cm3": 2.9e+20, "conduction_bottom_at": "zone-boundary point k = (0.5, 0.5, 0)", "distance_to_the_next_conduction_band_of_its_spin_eV": 0.0, "distance_to_the_conduction_bottom_of_the_other_spin_eV": 1.0, "hole_mass_mₑ": 8.2, "hole_masses_by_direction_mₑ": {"along a": 3.8, "along b": 9.8, "normal to the ab plane": "over 50"}, "hole_density_of_states_mass_mₑ": 7.4, "effective_density_of_valence_states_at_300_K_per_cm3": 5.1e+20, "valence_top_at": "zone-boundary point k = (1, 0, −0.5)", "distance_to_the_next_valence_band_of_its_spin_eV": 0.02, "distance_to_the_valence_top_of_the_other_spin_eV": 1.03}, "ground_state": {"method": "r²SCAN+rVV10", "program": "dft", "energy_above_hull_meV_per_atom": 68, "magnetic_order": "ferromagnetic", "kind_of_order_is_decided_in_this_method": false}, "notes_on_the_results": {"notes": ["Electrons, whose edge lies at the zone-boundary point k = (0.5, 0.5, 0): 1.09 mₑ along a, 4.00 along b and 220 normal to the ab plane, with a harmonic mean of 2.56. Their density-of-states mass, that of one band with both spins which would hold as many carriers as all their valleys do, is 5.13 mₑ. At the edge's own wavevector, the next band of its spin lies 0.35 eV higher. Among the states within 0.1 eV of the edge, that vertical distance falls to zero. The other spin's edge lies about 1.00 eV higher.", "Holes, whose edge lies at the zone-boundary point k = (1, 0, −0.5): 3.82 mₑ along a, 9.78 along b and 3200 normal to the ab plane, with a harmonic mean of 8.23. Their density-of-states mass, that of one band with both spins which would hold as many carriers as all their valleys do, is 7.45 mₑ. At the edge's own wavevector, the next band of its spin lies 0.09 eV lower. Among the states within 0.1 eV of the edge, that vertical distance falls to about 0.02 eV. The other spin's edge lies about 1.03 eV lower.", "HSE06 puts the valence top at Γ, so the holes' masses may differ from these.", "The gap of these bands, 0.30 eV, is well under HSE06's, 1.50, so their edges may be other states than the real ones, or have other shapes.", "The remaining notes are on the crystal's structure and ground state.", "The crystal's relaxation moved far from the starting structure.", "The crystal's relaxation began in space group R3m with 14 atoms in the primitive cell, and didn't keep that symmetry."]}, "run_times": {"this_property": ["r²SCAN+rVV10 single point with band energies, 7 runs (14 atoms, 100 k-points, spin-polarised): from 33 s (bands at 1 k-point) to 3.6 min (bands at 320 k-points) on 16 vCPUs, summing to 13 min.", "BoltzTraP2, band interpolation and Boltzmann transport (14 atoms, 7 bands, 668 irreducible k-points): 27 s on 4 vCPUs (AMD EPYC).", "Together these used 3.6 vCPU-hours."]}}